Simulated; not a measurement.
{"formula": "Mg2Te2O7", "space_group": "Cm", "property": "point defect", "of": {"defect": "F on O's site", "site": ["O", "4b", 0.386, 0.1922, 0.6793]}, "method": {"name": "r²SCAN supercell at one k-point, searched from several starting structures in PBEsol, relaxed in VASP, given its energies by single points in our DFT code, corrected for its size, and set against HSE06's band edges", "program": "VASP 6.6.1 for the supercells' structures, with our DFT code for their energies, our DFT code for the band edges and the permittivity, and pydefect 0.10.1 for the correction", "known_error": "Twenty donors' levels were 0.15 eV from measured ones on average, but the seven deeper than 0.1 eV were 0.4 off and the worst 1.4; formation energies were 0.5 eV off for Schottky and Frenkel pairs, nearly all in halides, and a like calculation of neutral oxygen vacancies was 0.8 eV off. All those tests but the oxygen vacancies' had VASP's energies for the supercells, and not our DFT code's. The cells weren't relaxed again in our DFT code, which would usually change the energies only slightly. A capture's relaxation and emission peak are more sensitive to that."}, "notes": ["The remaining notes are on the crystal's structure and ground state.", "The gap in r²SCAN is typically 20 to 30% too narrow, by our tests."], "caution": "Some of these results are doubtful; see the notes after them.", "values": {"host_band_gap_eV": 4.49, "stable_charges": [1, -1], "transition_levels": [{"charges": "+1/-1", "above_valence_band_eV": 2.36, "below_conduction_band_eV": 2.13}], "formation_energy_with_fermi_level_at_valence_band_top_eV": {"+1": -1.13, "0": 1.4, "-1": 3.59}, "formation_energy_with_fermi_level_in_mid_gap_eV": 1.12, "growth_for_these_energies": {"chemical_potentials_from_elements_at_0_K_eV": {"F": -3.06, "O": -0.98}, "in_equilibrium_with": ["the phases into which the crystal would decompose, in its place", "solid MgTeO₄ from the Materials Project", "solid Mg₃TeO₆ from the Materials Project", "solid Mg₂Te₃O₈ from the Materials Project", "solid MgF₂ from the Materials Project"]}, "capture_of_a_carrier": {"charge_before": 0, "captures": "electron", "zero_phonon_line_eV": 2.3, "relaxation_energy_eV": 1.5, "mean_phonon_energy_meV": 57, "huang_rhys_factor": 26.3, "classical_barrier_to_nonradiative_capture_eV": 0.11, "emission_peak_if_radiative_eV": 0.8, "emission_width_at_300_K_eV": 0.77}}, "structure": {"cell": {"a": 6.773, "b": 8.132, "c": 5.298, "beta": 96.07}, "sites": [["Mg", "4b", 0, 0.1984, 0], ["Te", "2a", 0.2654, 0, 0.567], ["Te", "2a", 0.7218, 0, 0.371], ["O", "2a", 0.0524, 0, 0.3054], ["O", "2a", 0.0801, 0, 0.8094], ["O", "2a", 0.4293, 0, 0.2801], ["O", "4b", 0.2349, 0.3285, 0.1356], ["O", "4b", 0.386, 0.1922, 0.6793]], "relaxed_in": "r²SCAN", "starting_structure": "a calculated one from the Alexandria database"}, "ground_state": {"method": "r²SCAN", "program": "our DFT code", "energy_above_hull_meV_per_atom": 59, "magnetic_order": "none"}, "notes_on_the_results": {"notes": ["Charges from +1 to −1 were calculated, in a supercell of 66 atoms whose images lie 9.7 Å apart. There, at one mean-value k-point, away from Γ, VASP relaxed 14 defect structures with PBEsol, and then, with r²SCAN, the best at each charge that the defect held. A relaxation stops, often at its first step in the second functional, once it is predicted to gain under 4 meV more in the first or 8 meV in the second, and that gain is counted. One that runs out of steps may have up to 50 meV left. The size correction (after Kumagai and Oba) uses a static permittivity of 6.9 to 15.8 by axis. Of three sites it is on the one that is lowest at a charge of +1, by 0.08 and 0.36 eV in PBEsol. Its other charges were started only there, and on another site its levels may differ. Of the five sites that O has, only three were calculated.", "Aligned by the mean electrostatic potential, HSE06's valence-band top lies 0.63 eV below r²SCAN's, and its conduction-band bottom 0.38 eV above r²SCAN's, whose gap is 3.48 eV with the supercell's settings. These values leave out spin–orbit coupling, which hardly changes the ground state's gap. Unless it is said below, a deep level stays put while those edges move, so its depth changes by that edge's shift.", "The formation energies and levels are from single points in our DFT code with r²SCAN, at the same k-point, on the structures that VASP relaxed: the perfect cell's and the defect's at charges of +1, 0 and −1. The elements' energies are our DFT code's too, as the chemical potentials are. The structures, the spins, the orbitals that decide which states count and the relaxation that follows a capture are VASP's. So are r²SCAN's own gap and band edges above, and the energy by which the perfect crystal traps a carrier, which therefore compares only roughly with the energies here.", "The level (+1/−1) takes more than one electron at once (negative U), and there the charge 0 lies 0.17 eV higher.", "At a charge of +1, it has 1 Te at 1.99 Å and 1 Mg at 2.07 Å, where O had 1 Te at 1.83 Å and 1 Mg at 2.00 Å. At a charge of −1, it has 1 Mg at 1.93 Å, where O had 1 Te at 1.83 Å and 1 Mg at 2.00 Å (of which 1 Te is now 2.69 Å away), and lies 1.1 Å off the site.", "By these energies the crystal can't form from O₂ at 1000 K and 1 bar (−1.10 eV for O), so, of the growths that its competing phases allow, the one that needs the least of that gas is taken, whether or not it is the best. These energies put the crystal 59 meV per atom above its competing phases of other formulas, so it is taken as level with them, which narrows the chemical potentials' range or fixes them.", "At a charge of 0 the defect can capture an electron from the conduction-band bottom, which frees 2.30 eV. The atoms then move, by 5.8 amu^½ Å in mass-weighted distance, and give 1.50 eV to phonons, so the emission peaks at 0.80 eV. Of that relaxation, 0.36 eV is the correction for the cell's size, mostly for the ions' polarisation beyond it. The motion and its forces are only those within the cell. By the forces that set off that motion, the phonons' mean energy is 57 meV, and so the Huang–Rhys factor is 26. That makes the band 0.69 eV wide at half its height in the cold, and 0.77 eV at 300 K. The two states' parabolas cross 0.11 eV up, which is the classical barrier to capture without light. Any error in HSE06's gap passes into these energies. This capture is at the level (0/−1), 2.19 eV above the valence-band top and 2.30 eV below the conduction-band bottom. That isn't among the levels above, since the state at a charge of 0 misses being stable by 0.17 eV where it comes nearest. In that state, with one unpaired electron and 90% of the atoms' spin on one Te, three O and one F, it has 1 Mg at 1.93 Å and 1 Te at 2.20 Å, where O had 1 Te at 1.83 Å and 1 Mg at 2.00 Å, and lies 0.6 Å off the site. Stiff modes rule the phonons' mean energy, so the Huang–Rhys factor is a lower bound. The electron is taken from its band's edge, though by this method it first traps itself in this crystal, by 1.12 eV, which would lower the zero-phonon line by as much. In our tests in GaN, this method's emission peaks were 0.15 to 0.9 eV too low.", "With the Fermi level less than 1.13 eV above the valence-band top, or less than 0.90 eV below the conduction-band bottom, its energy is below zero, so it would form until it had pushed the Fermi level back. No growth is in equilibrium with so unstable a crystal. Its own atoms' chemical potentials are on average 0.06 eV higher than those that are used, and one element's may be many times that, which would shift the formation energies, but not the levels.", "Only the nearest neighbours are listed, so longer bonds may be left out. HSE06 often makes so wide a gap too narrow, by a few tenths of an eV or, in the widest, by over 2 eV, so levels may lie further from one edge or both than is given, and one just inside the true gap may be missed. The edges' error also passes into the formation energies of charged states, and of those with a shallow or localised carrier."]}, "run_times": {"this_property": ["Our DFT code, r²SCAN single point (11 atoms, 75 k-points): 12 s on 4 vCPUs (Intel Xeon).", "Our DFT code, HSE06 single point with band energies (11 atoms, 42 k-points, bands at 1 k-point): 25 s on 16 vCPUs (AMD EPYC).", "Our DFT code, r²SCAN single point with band energies (11 atoms, 144 k-points, bands at 4 k-points): 15 s on 4 vCPUs (Intel Xeon).", "Our DFT code, r²SCAN DFPT Γ-point phonons, permittivity and Born charges with their ground state (11 atoms, 75 k-points, further k-points of its own for the field's response): 18 s on 16 vCPUs (AMD EPYC).", "pydefect, finite-size charge corrections, 15 runs: 2 to 4 s each on 4 vCPUs (Intel Xeon), summing to 36 s.", "Our DFT code, r²SCAN single point, 4 runs (66 atoms, 1 k-point): from 42 s to 92 s (spin-polarised) on 4 vCPUs (Intel Xeon), summing to 3.8 min.", "Its runs, timed or not, include those on the perfect crystal, and any on an element, but not those behind its hull of competing phases."]}}